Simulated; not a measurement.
{"material": "TaC on diamond(111)", "family": "contacts to diamond", "design": {"semiconductor": "diamond", "face": "(111)", "contact": "TaC", "termination": null}, "name": "TaC on diamond(111)", "semiconductor": "diamond", "semiconductor_face": "(111)", "contact": "TaC", "contact_structure": "rock salt", "contact_space_group": "Fm-3m", "spin": "none, so any magnetic order is left out", "terminating_element": null, "segregated_element": null, "method": "Periodic cells of alternating semiconductor and contact, each with two interfaces and its own orientation of the contact, which takes the strain. The learned potential PET-MAD chose each cell's endings and arrangement. Our DFT code then relaxed all but the semiconductor's middle in r²SCAN (PAW, 480 eV). A barrier joins r²SCAN's Fermi level to the bulk's HSE06 band edges through the electrostatic potential in that middle, with spin–orbit coupling in the valence edge. It and the interface energy are means of the cell's two interfaces. The interface energy is against the bulk semiconductor and the strained contact, whose strain energy is the learned potential's, at the chemical potentials given, which are in the middle of any range that is left free, and against the pure element for any added atoms. That with no reservoir has each cell at the potentials that favour it least, of those that the two crystals allow. A relaxation has settled once its forces are under 0.12 eV/Å and the next step promises under 0.03 eV, or once they are under 0.35 eV/Å and two steps have gained under 0.03 eV.", "check_against_measurements": {"summary": "This method failed its comparison with measurements on such contacts. Against published hole barriers of 38 contacts on bare or terminated diamond, it was 0.62 eV off (root mean square), and 0.31 eV too high on average. The difference between two contacts or terminations was 0.66 eV off, which ties with the 0.67 eV of predicting none. Compounds and interface energies are unchecked. That comparison came before terminated faces were made to keep their order, and a rerun of most of those cases was no better. The calculated gap is 5.30 eV, against a measured 5.47 (as quoted by Baumann and Nemanich, Journal of Applied Physics 83, 2072, 1998). So these values are this method's, and aren't known to be a real contact's.", "properties": {}}, "notes": ["every interface is clean and at 0 K; the search lets the outer 3 to 4 Å of each crystal mix, which for a reactive metal can take up most or all of the contact, as that may be only 11 Å thick", "the search is short and can miss the lowest arrangement, and the barriers have no image lowering or band bending", "the k-mesh is shifted to leave out the zone's centre, so states at a band's very edge aren't sampled; a negative barrier means that the Fermi level lies in the band, and its size is rough", "VASP supplied the band edges' small steps from the k-mesh to the true extrema, and the spin–orbit shift"], "electron_barrier_eV": 4.61, "hole_barrier_eV": 0.69, "hse06_band_gap_eV": 5.3, "interface_energy_J_per_m2": 3.83, "interface_energy_with_no_reservoir_J_per_m2": 3.83, "values_are": "means over the cells", "cells_without_a_result": 0, "barrier_standard_error_eV": 0.1, "barrier_standard_error_is": "from the 0.14 eV by which such a contact's cells usually scatter", "chemical_potentials_against_the_elements_eV": {"C": 0.0, "Ta": -1.49}, "cells": [{"contact_face": "(110)", "contact_strains_percent": [-0.2, -2.3], "area_angstrom2": 54.9, "formula": "C254Ta32", "electron_barrier_eV": 4.61, "hole_barrier_eV": 0.68, "interface_energy_J_per_m2": 3.93, "k_mesh": [6, 2, 1], "largest_force_eV_per_angstrom": 0.318, "relaxation_settled": true, "thickest_mixed_layer_angstrom": 0.0, "contact_atoms": 64, "contact_atoms_over_3.6_angstrom_from_the_semiconductors": 32, "structure_from_the_learned_potential": {"lattice_angstrom": [[0.0, 4.361, 0.0], [-12.589, 0.0, 0.0], [5.338, -0.813, 35.875]], "species": ["C", "C", "C", "Ta", "C", "Ta", "Ta", "Ta", "C", "C", "C", "C", "Ta", "Ta", "Ta", "Ta", "Ta", "Ta", "Ta", "Ta", "C", "C", "C", "C", "C", "C", "C", "C", "C", "C", "C", "C", "C", "C", "C", "C", "C", "C", "C", "C", "C", "C", "C", "C", "C", "C", "C", "C", "C", "C", "C", "C", "C", "C", "C", "C", "C", "C", "C", "C", "C", "C", "C", "C", "C", "C", "C", "C", "C", "C", "C", "C", "C", "C", "C", "C", "C", "C", "C", "C", "C", "C", "C", "C", "C", "C", "C", "C", "C", "C", "C", "C", "C", "C", "C", "C", "C", "C", "C", "C", "C", "C", "C", "C", "C", "C", "C", "C", "C", "C", "C", "C", "C", "C", "C", "C", "C", "C", "C", "C", "C", "C", "C", "C", "C", "C", "C", "C", "C", "C", "C", "C", "C", "C", "C", "C", "C", "C", "C", "C", "C", "C", "C", "C", "C", "C", "C", "C", "C", "C", "C", "C", "C", "C", "C", "C", "C", "C", "C", "C", "C", "C", "C", "C", "C", "C", "C", "C", "C", "C", "C", "C", "C", "C", "C", "C", "C", "C", "C", "C", "C", "C", "C", "C", "C", "C", "C", "C", "C", "C", "C", "C", "C", "C", "C", "C", "C", "C", "C", "C", "C", "C", "C", "C", "C", "C", "C", "C", "C", "C", "C", "C", "C", "C", "C", "C", "C", "C", "C", "C", "C", "C", "C", "C", "C", "C", "C", "C", "C", "C", "C", "C", "C", "C", "C", "C", "C", "C", "C", "C", "C", "C", "C", "C", "C", "C", "C", "C", "C", "C", "Ta", "Ta", "Ta", "Ta", "Ta", "Ta", "Ta", "Ta", "C", "C", "C", "C", "Ta", "Ta", "Ta", "C", "Ta", "C", "C", "C", "C", "C", "C", "C", "Ta", "Ta", "Ta", "Ta", "C", "C", "C", "C", "Ta", "Ta", "Ta", "Ta"], "cartesian_positions_angstrom": [[-1.256, 2.23, -15.585], [-4.356, 2.222, -15.546], [-10.732, 2.223, -15.546], [-1.253, 0.047, -15.618], [-7.534, 2.216, -15.436], [-4.376, 0.041, -15.579], [-10.714, 0.04, -15.577], [-7.533, 0.037, -15.549], [-2.781, 0.056, -14.056], [-12.314, 0.056, -14.058], [-5.9, 0.034, -13.953], [-9.184, 0.036, -13.961], [-2.775, 2.238, -13.936], [-12.314, 2.238, -13.935], [-9.236, 2.219, -13.895], [-5.854, 2.217, -13.89], [-7.546, -0.001, -12.583], [-4.277, 0.058, -12.56], [-10.811, 0.059, -12.565], [-1.252, 0.083, -12.569], [-1.255, 2.252, -12.233], [-11.04, 2.23, -12.165], [-4.064, 2.229, -12.167], [-8.273, 2.184, -11.927], [-6.827, 2.184, -11.927], [-1.25, 2.195, -10.675], [-11.242, 2.182, -10.613], [-3.855, 2.193, -10.615], [-2.543, 0.004, -10.614], [-12.55, 4.371, -10.62], [-5.082, 4.36, -10.496], [-10.017, 4.358, -10.498], [-8.736, 2.19, -10.471], [-6.362, 2.194, -10.471], [-7.549, 4.351, -10.401], [-2.538, 2.917, -10.127], [-12.553, 2.924, -10.13], [-1.251, 0.736, -10.122], [-3.8, 0.73, -10.071], [-11.295, 0.723, -10.063], [-5.084, 2.912, -10.016], [-10.014, 2.91, -10.023], [-8.793, 0.729, -9.962], [-6.308, 0.732, -9.959], [-7.549, 2.924, -9.869], [-2.521, 2.902, -8.542], [-12.581, 2.902, -8.541], [-1.256, 0.727, -8.541], [-11.325, 0.735, -8.496], [-3.777, 0.734, -8.5], [-10.058, 2.909, -8.47], [-5.046, 2.904, -8.462], [-8.811, 0.736, -8.426], [-6.294, 0.738, -8.422], [-7.551, 2.917, -8.386], [-1.257, 3.633, -8.028], [-0.001, 1.453, -8.008], [-2.512, 1.454, -8.012], [-3.772, 3.634, -7.994], [-11.33, 3.636, -7.996], [-10.071, 1.46, -7.953], [-5.03, 1.456, -7.95], [-8.815, 3.643, -7.914], [-6.289, 3.644, -7.916], [-7.554, 1.46, -7.902], [-1.259, 3.638, -6.456], [-0.005, 1.455, -6.448], [-3.771, 3.638, -6.433], [-2.509, 1.458, -6.451], [-11.334, 3.634, -6.438], [-10.078, 1.452, -6.414], [-5.024, 1.453, -6.412], [-8.818, 3.637, -6.39], [-6.285, 3.636, -6.392], [-7.553, 1.45, -6.38], [-2.514, 0.006, -5.929], [-0.001, 0.002, -5.932], [-1.256, 2.185, -5.934], [-11.337, 2.179, -5.915], [-3.765, 2.182, -5.923], [-5.027, 4.363, -5.901], [-10.078, -0.002, -5.9], [-6.284, 2.18, -5.884], [-7.551, -0.002, -5.882], [-8.82, 2.182, -5.891], [-2.521, 4.368, -4.38], [-1.258, 2.186, -4.379], [-0.007, 4.367, -4.38], [-11.331, 2.183, -4.368], [-10.08, 4.363, -4.366], [-6.289, 2.175, -4.354], [-3.777, 2.185, -4.38], [-5.03, 4.364, -4.367], [-7.558, 4.364, -4.355], [-8.816, 2.182, -4.362], [-3.776, 0.733, -3.856], [-5.032, 2.91, -3.85], [-1.265, 0.729, -3.863], [-2.521, 2.915, -3.865], [-11.335, 0.726, -3.857], [0.001, 2.914, -3.861], [-8.82, 0.73, -3.849], [-10.071, 2.912, -3.851], [-6.294, 0.723, -3.846], [-7.552, 2.907, -3.852], [-3.777, 0.727, -2.313], [-5.036, 2.907, -2.313], [-1.259, 0.727, -2.313], [-2.518, 2.907, -2.313], [-11.33, 0.727, -2.313], [0.0, 2.907, -2.313], [-8.812, 0.727, -2.313], [-10.071, 2.907, -2.313], [-6.294, 0.727, -2.313], [-7.553, 2.907, -2.313], [-2.518, 1.454, -1.799], [-3.777, 3.634, -1.799], [0.0, 1.454, -1.799], [-1.259, 3.634, -1.799], [-10.071, 1.454, -1.799], [-11.33, 3.634, -1.799], [-7.553, 1.454, -1.799], [-8.812, 3.634, -1.799], [-5.036, 1.454, -1.799], [-6.294, 3.634, -1.799], [-2.518, 1.454, -0.257], [-3.777, 3.634, -0.257], [0.0, 1.454, -0.257], [-1.259, 3.634, -0.257], [-10.071, 1.454, -0.257], [-11.33, 3.634, -0.257], [-7.553, 1.454, -0.257], [-8.812, 3.634, -0.257], [-5.036, 1.454, -0.257], [-6.294, 3.634, -0.257], [-1.259, 2.18, 0.257], [-2.518, 4.361, 0.257], [-11.33, 2.18, 0.257], [0.0, 4.361, 0.257], [-8.812, 2.18, 0.257], [-10.071, 4.361, 0.257], [-6.294, 2.18, 0.257], [-7.553, 4.361, 0.257], [-3.777, 2.18, 0.257], [-5.036, 4.361, 0.257], [-1.259, 2.18, 1.799], [-2.518, 4.361, 1.799], [-11.33, 2.18, 1.799], [0.0, 4.361, 1.799], [-8.812, 2.18, 1.799], [-10.071, 4.361, 1.799], [-6.294, 2.18, 1.799], [-7.553, 4.361, 1.799], [-3.777, 2.18, 1.799], [-5.036, 4.361, 1.799], [0.0, 2.907, 2.313], [-1.259, 0.727, 2.313], [-10.071, 2.907, 2.313], [-11.33, 0.727, 2.313], [-7.553, 2.907, 2.313], [-8.812, 0.727, 2.313], [-5.036, 2.907, 2.313], [-6.294, 0.727, 2.313], [-2.518, 2.907, 2.313], [-3.777, 0.727, 2.313], [-0.001, 2.904, 3.854], [-1.264, 0.726, 3.856], [-10.07, 2.911, 3.85], [-11.334, 0.728, 3.848], [-7.547, 2.906, 3.853], [-8.812, 0.729, 3.847], [-5.029, 2.91, 3.863], [-6.286, 0.728, 3.857], [-2.519, 2.909, 3.862], [-3.776, 0.729, 3.862], [-11.333, 3.636, 4.36], [-10.073, 1.456, 4.354], [-8.806, 3.637, 4.357], [-0.007, 1.45, 4.368], [-1.26, 3.633, 4.37], [-7.547, 1.45, 4.364], [-6.288, 3.635, 4.373], [-3.774, 3.637, 4.379], [-2.52, 1.454, 4.381], [-5.03, 1.456, 4.378], [-10.071, 1.456, 5.879], [-11.334, 3.634, 5.89], [-8.805, 3.635, 5.887], [-0.005, 1.454, 5.902], [-7.541, 1.452, 5.901], [-1.262, 3.633, 5.916], [-6.284, 3.634, 5.917], [-3.771, 3.635, 5.931], [-2.522, 1.456, 5.934], [-5.031, 1.455, 5.927], [-10.069, 0.006, 6.381], [-11.335, 2.18, 6.392], [-8.805, 2.18, 6.388], [-0.004, 4.362, 6.41], [-7.544, 4.359, 6.41], [-1.261, 2.18, 6.436], [-6.286, 2.181, 6.436], [-2.518, 0.0, 6.444], [-5.027, -0.0, 6.44], [-3.779, 2.181, 6.458], [-10.07, 0.001, 7.901], [-8.806, 2.172, 7.913], [-11.329, 2.182, 7.916], [-7.55, 4.361, 7.949], [-12.59, 4.361, 7.949], [-1.262, 2.176, 7.992], [-6.298, 2.187, 7.992], [-2.522, 4.369, 8.004], [-5.039, -0.001, 8.005], [-3.772, 2.183, 8.029], [-10.064, 2.907, 8.386], [-8.81, 0.719, 8.423], [-11.328, 0.724, 8.421], [-7.568, 2.914, 8.47], [-12.581, 2.911, 8.466], [-1.257, 0.719, 8.491], [-6.298, 0.728, 8.496], [-3.782, 0.726, 8.529], [-2.508, 2.92, 8.536], [-5.041, 2.91, 8.536], [-10.068, 2.896, 9.868], [-8.832, 0.725, 9.957], [-11.314, 0.729, 9.958], [-7.608, 2.903, 10.021], [-12.538, 2.903, 10.02], [-1.225, 0.718, 10.059], [-6.333, 0.721, 10.066], [-3.776, 0.72, 10.115], [-2.486, 2.902, 10.126], [-5.064, 2.904, 10.123], [-10.07, 1.468, 10.397], [-11.26, 3.627, 10.461], [-8.882, 3.627, 10.469], [-12.542, 1.453, 10.491], [-7.609, 1.455, 10.497], [-5.073, 1.448, 10.603], [-2.48, 1.447, 10.603], [-6.381, 3.625, 10.617], [-1.174, 3.628, 10.615], [-3.775, 3.622, 10.668], [-9.352, 3.631, 11.924], [-10.797, 3.633, 11.92], [-6.595, 3.59, 12.17], [-0.968, 3.588, 12.165], [-3.779, 3.566, 12.228], [-3.778, 1.379, 12.564], [-6.805, 1.402, 12.562], [-0.75, 1.401, 12.558], [-10.072, 1.458, 12.577], [-11.763, 3.6, 13.889], [-8.381, 3.601, 13.886], [-5.299, 3.581, 13.927], [-2.251, 3.58, 13.928], [-11.716, 1.421, 13.951], [-8.432, 1.422, 13.955], [-2.248, 1.401, 14.051], [-5.304, 1.402, 14.054], [-10.08, 1.418, 15.543], [-0.648, 1.414, 15.576], [-6.901, 1.414, 15.574], [-10.079, 3.6, 15.43], [-3.771, 1.406, 15.614], [-0.67, 3.594, 15.545], [-6.882, 3.594, 15.542], [-3.767, 3.586, 15.58], [-2.196, 1.41, 17.211], [-5.332, 1.411, 17.205], [-8.509, 1.415, 17.134], [-11.66, 1.414, 17.157], [-5.34, 3.591, 17.132], [-8.526, 3.595, 17.05], [-11.628, 3.595, 17.063], [-2.193, 3.59, 17.154], [-3.768, 3.59, 18.739], [-6.943, 3.594, 18.665], [-10.079, 3.596, 18.662], [-0.614, 3.59, 18.714], [-6.93, 1.414, 18.739], [-10.08, 1.416, 18.717], [-0.644, 1.409, 18.81], [-3.747, 1.409, 18.821]]}, "structure_relaxed_in_r2scan": {"lattice_angstrom": [[0.0, 4.361, 0.0], [-12.589, 0.0, 0.0], [5.336, -0.909, 35.916]], "species": ["C", "C", "C", "Ta", "C", "Ta", "Ta", "Ta", "C", "C", "C", "C", "Ta", "Ta", "Ta", "Ta", "Ta", "Ta", "Ta", "Ta", "C", "C", "C", "C", "C", "C", "C", "C", "C", "C", "C", "C", "C", "C", "C", "C", "C", "C", "C", "C", "C", "C", "C", "C", "C", "C", "C", "C", "C", "C", "C", "C", "C", "C", "C", "C", "C", "C", "C", "C", "C", "C", "C", "C", "C", "C", "C", "C", "C", "C", "C", "C", "C", "C", "C", "C", "C", "C", "C", "C", "C", "C", "C", "C", "C", "C", "C", "C", "C", "C", "C", "C", "C", "C", "C", "C", "C", "C", "C", "C", "C", "C", "C", "C", "C", "C", "C", "C", "C", "C", "C", "C", "C", "C", "C", "C", "C", "C", "C", "C", "C", "C", "C", "C", "C", "C", "C", "C", "C", "C", "C", "C", "C", "C", "C", "C", "C", "C", "C", "C", "C", "C", "C", "C", "C", "C", "C", "C", "C", "C", "C", "C", "C", "C", "C", "C", "C", "C", "C", "C", "C", "C", "C", "C", "C", "C", "C", "C", "C", "C", "C", "C", "C", "C", "C", "C", "C", "C", "C", "C", "C", "C", "C", "C", "C", "C", "C", "C", "C", "C", "C", "C", "C", "C", "C", "C", "C", "C", "C", "C", "C", "C", "C", "C", "C", "C", "C", "C", "C", "C", "C", "C", "C", "C", "C", "C", "C", "C", "C", "C", "C", "C", "C", "C", "C", "C", "C", "C", "C", "C", "C", "C", "C", "C", "C", "C", "C", "C", "C", "C", "C", "C", "C", "C", "C", "C", "C", "C", "C", "C", "Ta", "Ta", "Ta", "Ta", "Ta", "Ta", "Ta", "Ta", "C", "C", "C", "C", "Ta", "Ta", "Ta", "C", "Ta", "C", "C", "C", "C", "C", "C", "C", "Ta", "Ta", "Ta", "Ta", "C", "C", "C", "C", "Ta", "Ta", "Ta", "Ta"], "cartesian_positions_angstrom": [[-1.257, 2.274, -15.603], [-4.37, 2.269, -15.583], [-10.72, 2.27, -15.573], [-1.258, 0.093, -15.615], [-7.54, 2.264, -15.534], [-4.384, 0.088, -15.578], [-10.701, 0.088, -15.571], [-7.54, 0.086, -15.555], [-2.785, 0.093, -14.058], [-12.308, 0.093, -14.054], [-5.924, 0.077, -13.97], [-9.158, 0.076, -13.972], [-2.789, 2.28, -13.972], [-12.319, 2.28, -13.959], [-9.207, 2.26, -13.867], [-5.885, 2.26, -13.873], [-7.539, 0.03, -12.561], [-4.288, 0.113, -12.535], [-10.796, 0.112, -12.537], [-1.254, 0.13, -12.542], [-1.254, 2.306, -12.268], [-10.988, 2.281, -12.21], [-4.105, 2.281, -12.208], [-8.284, 2.222, -11.91], [-6.826, 2.222, -11.915], [-1.262, 2.212, -10.674], [-11.245, 2.193, -10.611], [-3.862, 2.185, -10.612], [-2.558, 0.004, -10.62], [-12.546, 4.368, -10.62], [-5.091, 4.361, -10.5], [-10.023, 4.355, -10.498], [-8.742, 2.194, -10.455], [-6.364, 2.194, -10.457], [-7.558, 4.361, -10.406], [-2.554, 2.918, -10.133], [-12.559, 2.922, -10.136], [-1.258, 0.747, -10.133], [-3.807, 0.727, -10.056], [-11.298, 0.733, -10.058], [-5.084, 2.914, -10.027], [-10.022, 2.911, -10.017], [-8.802, 0.735, -9.963], [-6.313, 0.735, -9.963], [-7.553, 2.934, -9.866], [-2.521, 2.895, -8.544], [-12.58, 2.894, -8.546], [-1.258, 0.723, -8.542], [-11.327, 0.731, -8.496], [-3.774, 0.728, -8.493], [-10.063, 2.902, -8.465], [-5.043, 2.901, -8.474], [-8.811, 0.731, -8.427], [-6.292, 0.73, -8.426], [-7.555, 2.91, -8.384], [-1.255, 3.629, -8.033], [-0.001, 1.449, -8.011], [-2.513, 1.449, -8.01], [-3.774, 3.627, -8.0], [-11.333, 3.632, -7.996], [-10.074, 1.454, -7.951], [-5.028, 1.454, -7.955], [-8.817, 3.638, -7.918], [-6.289, 3.634, -7.924], [-7.551, 1.453, -7.902], [-1.253, 3.639, -6.457], [-0.006, 1.462, -6.45], [-3.765, 3.636, -6.444], [-2.508, 1.451, -6.449], [-11.339, 3.638, -6.44], [-10.076, 1.451, -6.414], [-5.021, 1.453, -6.418], [-8.815, 3.636, -6.393], [-6.285, 3.634, -6.399], [-7.551, 1.453, -6.382], [-2.512, -0.002, -5.928], [-0.001, 0.009, -5.928], [-1.26, 2.188, -5.931], [-11.332, 2.185, -5.924], [-3.764, 2.183, -5.926], [-5.024, 4.359, -5.908], [-10.078, -0.002, -5.903], [-6.281, 2.179, -5.892], [-7.548, -0.0, -5.88], [-8.818, 2.181, -5.888], [-2.514, 4.365, -4.373], [-1.258, 2.186, -4.375], [-0.001, 4.362, -4.373], [-11.331, 2.181, -4.378], [-10.076, 4.363, -4.365], [-6.284, 2.177, -4.359], [-3.77, 2.18, -4.379], [-5.025, 4.36, -4.371], [-7.549, 4.358, -4.35], [-8.816, 2.178, -4.356], [-3.775, 0.73, -3.857], [-5.026, 2.909, -3.852], [-1.256, 0.73, -3.863], [-2.518, 2.909, -3.862], [-11.331, 0.73, -3.857], [0.004, 2.907, -3.862], [-8.812, 0.724, -3.847], [-10.074, 2.91, -3.852], [-6.284, 0.724, -3.848], [-7.549, 2.903, -3.847], [-3.777, 0.727, -2.313], [-5.036, 2.907, -2.313], [-1.259, 0.727, -2.313], [-2.518, 2.907, -2.313], [-11.33, 0.727, -2.313], [0.0, 2.907, -2.313], [-8.812, 0.727, -2.313], [-10.071, 2.907, -2.313], [-6.294, 0.727, -2.313], [-7.553, 2.907, -2.313], [-2.518, 1.454, -1.799], [-3.777, 3.634, -1.799], [0.0, 1.454, -1.799], [-1.259, 3.634, -1.799], [-10.071, 1.454, -1.799], [-11.33, 3.634, -1.799], [-7.553, 1.454, -1.799], [-8.812, 3.634, -1.799], [-5.036, 1.454, -1.799], [-6.294, 3.634, -1.799], [-2.518, 1.454, -0.257], [-3.777, 3.634, -0.257], [0.0, 1.454, -0.257], [-1.259, 3.634, -0.257], [-10.071, 1.454, -0.257], [-11.33, 3.634, -0.257], [-7.553, 1.454, -0.257], [-8.812, 3.634, -0.257], [-5.036, 1.454, -0.257], [-6.294, 3.634, -0.257], [-1.259, 2.18, 0.257], [-2.518, 4.361, 0.257], [-11.33, 2.18, 0.257], [0.0, 4.361, 0.257], [-8.812, 2.18, 0.257], [-10.071, 4.361, 0.257], [-6.294, 2.18, 0.257], [-7.553, 4.361, 0.257], [-3.777, 2.18, 0.257], [-5.036, 4.361, 0.257], [-1.259, 2.18, 1.799], [-2.518, 4.361, 1.799], [-11.33, 2.18, 1.799], [0.0, 4.361, 1.799], [-8.812, 2.18, 1.799], [-10.071, 4.361, 1.799], [-6.294, 2.18, 1.799], [-7.553, 4.361, 1.799], [-3.777, 2.18, 1.799], [-5.036, 4.361, 1.799], [0.0, 2.907, 2.313], [-1.259, 0.727, 2.313], [-10.071, 2.907, 2.313], [-11.33, 0.727, 2.313], [-7.553, 2.907, 2.313], [-8.812, 0.727, 2.313], [-5.036, 2.907, 2.313], [-6.294, 0.727, 2.313], [-2.518, 2.907, 2.313], [-3.777, 0.727, 2.313], [-0.009, 2.909, 3.852], [-1.262, 0.725, 3.858], [-10.072, 2.903, 3.846], [-11.34, 0.724, 3.848], [-7.548, 2.91, 3.852], [-8.808, 0.728, 3.849], [-5.033, 2.907, 3.861], [-6.29, 0.728, 3.858], [-2.52, 2.907, 3.862], [-3.775, 0.726, 3.864], [-11.335, 3.631, 4.358], [-10.075, 1.449, 4.35], [-8.811, 3.634, 4.356], [-0.009, 1.457, 4.366], [-1.267, 3.634, 4.378], [-7.546, 1.457, 4.363], [-6.287, 3.636, 4.371], [-3.777, 3.632, 4.378], [-2.52, 1.453, 4.376], [-5.03, 1.453, 4.376], [-10.071, 1.453, 5.879], [-11.337, 3.631, 5.89], [-8.811, 3.637, 5.888], [-0.009, 1.452, 5.904], [-7.547, 1.453, 5.901], [-1.268, 3.631, 5.925], [-6.285, 3.634, 5.918], [-3.778, 3.631, 5.933], [-2.527, 1.454, 5.931], [-5.033, 1.455, 5.931], [-10.076, 0.003, 6.388], [-11.336, 2.176, 6.397], [-8.806, 2.182, 6.392], [-0.008, 4.359, 6.415], [-7.546, 4.359, 6.409], [-1.269, 2.177, 6.438], [-6.29, 2.181, 6.437], [-2.526, -0.0, 6.45], [-5.029, 0.001, 6.448], [-3.78, 2.182, 6.463], [-10.067, 0.002, 7.908], [-8.809, 2.179, 7.916], [-11.336, 2.177, 7.921], [-7.55, 4.358, 7.946], [-12.594, 4.358, 7.952], [-1.262, 2.18, 7.995], [-6.298, 2.18, 7.994], [-2.52, 4.358, 8.012], [-5.034, 0.003, 8.009], [-3.781, 2.184, 8.037], [-10.072, 2.905, 8.384], [-8.807, 0.726, 8.427], [-11.331, 0.721, 8.423], [-7.563, 2.912, 8.467], [-12.583, 2.91, 8.467], [-1.26, 0.72, 8.495], [-6.297, 0.72, 8.493], [-3.776, 0.728, 8.538], [-2.512, 2.912, 8.545], [-5.049, 2.917, 8.542], [-10.071, 2.887, 9.867], [-8.829, 0.717, 9.962], [-11.313, 0.721, 9.96], [-7.601, 2.898, 10.018], [-12.542, 2.9, 10.019], [-1.226, 0.717, 10.058], [-6.327, 0.719, 10.054], [-3.775, 0.713, 10.129], [-2.486, 2.898, 10.133], [-5.068, 2.899, 10.134], [-10.07, 1.459, 10.403], [-11.265, 3.622, 10.452], [-8.877, 3.619, 10.454], [-12.536, 1.456, 10.498], [-7.604, 1.454, 10.496], [-5.079, 1.45, 10.615], [-2.473, 1.451, 10.616], [-6.383, 3.623, 10.61], [-1.175, 3.62, 10.613], [-3.776, 3.608, 10.669], [-9.341, 3.593, 11.907], [-10.799, 3.593, 11.91], [-6.637, 3.534, 12.208], [-0.93, 3.535, 12.206], [-3.781, 3.51, 12.264], [-3.781, 1.325, 12.539], [-6.826, 1.342, 12.534], [-0.746, 1.342, 12.534], [-10.084, 1.424, 12.559], [-11.737, 3.556, 13.871], [-8.415, 3.555, 13.862], [-5.302, 3.535, 13.956], [-2.245, 3.536, 13.969], [-11.698, 1.378, 13.968], [-8.465, 1.378, 13.969], [-2.249, 1.362, 14.055], [-5.314, 1.362, 14.051], [-10.083, 1.369, 15.553], [-0.65, 1.366, 15.576], [-6.922, 1.366, 15.568], [-10.083, 3.552, 15.531], [-3.776, 1.362, 15.612], [-0.664, 3.547, 15.581], [-6.902, 3.546, 15.57], [-3.776, 3.541, 15.6], [-2.199, 1.359, 17.193], [-5.357, 1.359, 17.179], [-8.513, 1.364, 17.121], [-11.651, 1.362, 17.142], [-5.336, 3.543, 17.18], [-8.503, 3.547, 17.121], [-11.668, 3.546, 17.137], [-2.218, 3.543, 17.2], [-3.774, 3.542, 18.792], [-6.929, 3.548, 18.734], [-10.088, 3.548, 18.72], [-0.636, 3.544, 18.772], [-6.95, 1.364, 18.733], [-10.068, 1.364, 18.713], [-0.618, 1.36, 18.776], [-3.783, 1.36, 18.792]]}}, {"contact_face": "(110)", "contact_strains_percent": [6.4, -2.3], "area_angstrom2": 43.9, "formula": "C189Ta27", "electron_barrier_eV": 4.61, "hole_barrier_eV": 0.69, "interface_energy_J_per_m2": 3.73, "k_mesh": [6, 4, 1], "largest_force_eV_per_angstrom": 0.206, "relaxation_settled": true, "thickest_mixed_layer_angstrom": 0.0, "contact_atoms": 54, "contact_atoms_over_3.6_angstrom_from_the_semiconductors": 28, "structure_from_the_learned_potential": {"lattice_angstrom": [[0.0, 4.361, 0.0], [-10.071, 0.0, 0.0], [4.612, 0.653, 35.001]], "species": ["C", "C", "Ta", "C", "Ta", "Ta", "C", "C", "C", "Ta", "Ta", "Ta", "Ta", "Ta", "Ta", "C", "C", "C", "C", "C", "C", "C", "C", "C", "C", "C", "C", "C", "C", "C", "C", "C", "C", "C", "C", "C", "C", "C", "C", "C", "C", "C", "C", "C", "C", "C", "C", "C", "C", "C", "C", "C", "C", "C", "C", "C", "C", "C", "C", "C", "C", "C", "C", "C", "C", "C", "C", "C", "C", "C", "C", "C", "C", "C", "C", "C", "C", "C", "C", "C", "C", "C", "C", "C", "C", "C", "C", "C", "C", "C", "C", "C", "C", "C", "C", "C", "C", "C", "C", "C", "C", "C", "C", "C", "C", "C", "C", "C", "C", "C", "C", "C", "C", "C", "C", "C", "C", "C", "C", "C", "C", "C", "C", "C", "C", "C", "C", "C", "C", "C", "C", "C", "C", "C", "C", "C", "C", "C", "C", "C", "C", "C", "C", "C", "C", "C", "C", "C", "C", "C", "C", "C", "C", "C", "C", "C", "C", "C", "C", "C", "C", "C", "C", "C", "C", "C", "C", "C", "C", "C", "C", "C", "C", "C", "C", "C", "C", "C", "C", "C", "C", "C", "C", "Ta", "Ta", "Ta", "Ta", "Ta", "Ta", "C", "C", "C", "Ta", "Ta", "C", "Ta", "C", "C", "C", "C", "C", "Ta", "Ta", "Ta", "C", "C", "C", "Ta", "Ta", "Ta", "C", "C", "C", "Ta", "Ta", "Ta"], "cartesian_positions_angstrom": [[-9.221, 0.763, -13.42], [-5.886, 0.764, -13.419], [-2.512, 2.94, -13.447], [-2.517, 0.759, -13.295], [-5.873, 2.943, -13.432], [-9.232, 2.942, -13.431], [-7.554, 2.955, -11.949], [-0.775, 2.941, -11.845], [-4.262, 2.942, -11.847], [-7.555, 0.776, -11.838], [-0.696, 0.764, -11.779], [-4.348, 0.765, -11.777], [-2.521, 2.909, -10.544], [-9.13, 2.967, -10.483], [-5.979, 2.968, -10.482], [-6.085, 0.78, -10.146], [-9.024, 0.779, -10.144], [-1.795, 0.736, -9.893], [-3.246, 0.736, -9.894], [-6.246, 0.733, -8.58], [-8.858, 0.733, -8.576], [-7.552, 2.915, -8.554], [-0.025, 2.903, -8.464], [-5.006, 2.91, -8.465], [-1.323, 0.737, -8.433], [-3.712, 0.738, -8.433], [-2.514, 2.891, -8.359], [-7.55, 1.466, -8.07], [-8.822, 3.634, -8.012], [-6.282, 3.636, -8.015], [-0.033, 1.456, -7.984], [-5.002, 1.46, -7.991], [-1.262, 3.632, -7.931], [-3.765, 3.633, -7.93], [-2.517, 1.467, -7.828], [-7.555, 1.446, -6.468], [-8.805, 3.641, -6.436], [-6.291, 3.627, -6.44], [-0.001, 1.445, -6.422], [-5.024, 1.45, -6.425], [-1.253, 3.634, -6.384], [-3.777, 3.636, -6.385], [-2.511, 1.454, -6.344], [-8.809, 2.182, -5.941], [-6.294, 2.17, -5.938], [-7.544, 4.358, -5.935], [-10.065, 4.358, -5.904], [-5.038, 4.36, -5.908], [-3.777, 2.181, -5.875], [-1.248, 2.179, -5.87], [-2.516, 4.355, -5.866], [-6.294, 2.177, -4.378], [-8.81, 2.176, -4.381], [-7.547, -0.0, -4.376], [-10.064, 4.362, -4.362], [-5.038, -0.003, -4.365], [-3.783, 2.185, -4.349], [-1.252, 2.178, -4.341], [-2.519, 4.357, -4.347], [-3.779, 0.73, -3.849], [-5.04, 2.906, -3.849], [-1.258, 0.721, -3.848], [-2.517, 2.911, -3.841], [-8.806, 0.723, -3.857], [0.007, 2.908, -3.85], [-6.29, 0.725, -3.856], [-7.553, 2.9, -3.866], [-3.777, 0.727, -2.313], [-5.036, 2.907, -2.313], [-1.259, 0.727, -2.313], [-2.518, 2.907, -2.313], [-8.812, 0.727, -2.313], [0.0, 2.907, -2.313], [-6.294, 0.727, -2.313], [-7.553, 2.907, -2.313], [-2.518, 1.454, -1.799], [-3.777, 3.634, -1.799], [0.0, 1.454, -1.799], [-1.259, 3.634, -1.799], [-7.553, 1.454, -1.799], [-8.812, 3.634, -1.799], [-5.036, 1.454, -1.799], [-6.294, 3.634, -1.799], [-2.518, 1.454, -0.257], [-3.777, 3.634, -0.257], [0.0, 1.454, -0.257], [-1.259, 3.634, -0.257], [-7.553, 1.454, -0.257], [-8.812, 3.634, -0.257], [-5.036, 1.454, -0.257], [-6.294, 3.634, -0.257], [-1.259, 2.18, 0.257], [-2.518, 4.361, 0.257], [-8.812, 2.18, 0.257], [0.0, 4.361, 0.257], [-6.294, 2.18, 0.257], [-7.553, 4.361, 0.257], [-3.777, 2.18, 0.257], [-5.036, 4.361, 0.257], [-1.259, 2.18, 1.799], [-2.518, 4.361, 1.799], [-8.812, 2.18, 1.799], [0.0, 4.361, 1.799], [-6.294, 2.18, 1.799], [-7.553, 4.361, 1.799], [-3.777, 2.18, 1.799], [-5.036, 4.361, 1.799], [0.0, 2.907, 2.313], [-1.259, 0.727, 2.313], [-7.553, 2.907, 2.313], [-8.812, 0.727, 2.313], [-5.036, 2.907, 2.313], [-6.294, 0.727, 2.313], [-2.518, 2.907, 2.313], [-3.777, 0.727, 2.313], [0.001, 2.904, 3.849], [-1.261, 0.728, 3.85], [-7.557, 2.903, 3.854], [-8.811, 0.728, 3.852], [-5.042, 2.912, 3.854], [-6.298, 0.724, 3.854], [-2.52, 2.907, 3.85], [-3.786, 0.725, 3.85], [-1.258, 3.635, 4.36], [-2.526, 1.454, 4.36], [0.001, 1.453, 4.364], [-6.303, 3.631, 4.375], [-8.811, 3.634, 4.368], [-3.782, 3.633, 4.365], [-7.551, 1.45, 4.376], [-5.044, 1.456, 4.369], [-1.264, 3.636, 5.891], [-2.524, 1.46, 5.893], [-10.069, 1.452, 5.896], [-8.814, 3.624, 5.908], [-3.781, 3.631, 5.904], [-7.547, 1.45, 5.921], [-5.04, 1.448, 5.915], [-6.3, 3.64, 5.923], [-2.528, 0.006, 6.402], [-10.067, 4.358, 6.405], [-1.258, 2.184, 6.397], [-3.787, 2.179, 6.42], [-8.809, 2.171, 6.423], [-5.038, 4.357, 6.437], [-6.292, 2.182, 6.433], [-7.56, -0.002, 6.438], [-10.07, 4.354, 7.934], [-2.525, 4.356, 7.931], [-1.265, 2.186, 7.922], [-3.788, 2.174, 7.962], [-8.803, 2.177, 7.966], [-6.294, 2.18, 7.989], [-5.042, 0.003, 7.997], [-7.553, 4.363, 7.998], [-1.261, 0.726, 8.401], [-2.531, 2.903, 8.442], [-10.066, 2.899, 8.44], [-3.773, 0.727, 8.482], [-8.822, 0.728, 8.48], [-5.04, 2.906, 8.495], [-7.547, 2.906, 8.496], [-6.297, 0.735, 8.53], [-1.261, 0.711, 9.889], [-2.51, 2.904, 9.987], [-0.012, 2.904, 9.985], [-3.742, 0.722, 10.046], [-8.85, 0.72, 10.046], [-5.023, 2.896, 10.074], [-7.571, 2.901, 10.074], [-6.297, 0.718, 10.132], [-1.261, 3.645, 10.417], [-0.067, 1.442, 10.488], [-2.454, 1.442, 10.489], [-3.75, 3.631, 10.514], [-8.846, 3.63, 10.521], [-6.296, 3.623, 10.598], [-4.988, 1.442, 10.633], [-7.606, 1.444, 10.632], [-0.535, 1.444, 11.949], [-1.986, 1.446, 11.949], [-4.823, 1.402, 12.203], [-7.77, 1.403, 12.202], [-4.722, 3.578, 12.539], [-7.872, 3.578, 12.541], [-1.26, 3.635, 12.597], [-3.093, 1.417, 13.831], [-9.503, 1.418, 13.833], [-6.298, 1.406, 13.894], [-3.005, 3.6, 13.9], [-9.587, 3.6, 13.902], [-6.297, 3.588, 14.006], [-4.612, 3.598, 15.487], [-7.976, 3.598, 15.49], [-1.26, 1.42, 15.349], [-1.259, 3.6, 15.5], [-4.629, 1.418, 15.479], [-7.962, 1.417, 15.477], [-2.927, 3.599, 17.008], [-6.299, 3.598, 17.03], [-9.66, 3.598, 17.003], [-6.293, 1.418, 16.987], [-9.685, 1.418, 16.96], [-2.901, 1.419, 16.953], [-4.616, 1.417, 18.528], [-7.988, 1.417, 18.529], [-1.248, 1.417, 18.53], [-7.984, 3.598, 18.548], [-1.25, 3.598, 18.512], [-4.617, 3.598, 18.53], [-6.306, 3.596, 20.049], [-9.647, 3.596, 20.056], [-2.937, 3.597, 20.027], [-9.618, 1.416, 20.099], [-2.938, 1.417, 20.068], [-6.329, 1.416, 20.102]]}, "structure_relaxed_in_r2scan": {"lattice_angstrom": [[0.0, 4.361, 0.0], [-10.071, 0.0, 0.0], [4.604, 0.542, 35.103]], "species": ["C", "C", "Ta", "C", "Ta", "Ta", "C", "C", "C", "Ta", "Ta", "Ta", "Ta", "Ta", "Ta", "C", "C", "C", "C", "C", "C", "C", "C", "C", "C", "C", "C", "C", "C", "C", "C", "C", "C", "C", "C", "C", "C", "C", "C", "C", "C", "C", "C", "C", "C", "C", "C", "C", "C", "C", "C", "C", "C", "C", "C", "C", "C", "C", "C", "C", "C", "C", "C", "C", "C", "C", "C", "C", "C", "C", "C", "C", "C", "C", "C", "C", "C", "C", "C", "C", "C", "C", "C", "C", "C", "C", "C", "C", "C", "C", "C", "C", "C", "C", "C", "C", "C", "C", "C", "C", "C", "C", "C", "C", "C", "C", "C", "C", "C", "C", "C", "C", "C", "C", "C", "C", "C", "C", "C", "C", "C", "C", "C", "C", "C", "C", "C", "C", "C", "C", "C", "C", "C", "C", "C", "C", "C", "C", "C", "C", "C", "C", "C", "C", "C", "C", "C", "C", "C", "C", "C", "C", "C", "C", "C", "C", "C", "C", "C", "C", "C", "C", "C", "C", "C", "C", "C", "C", "C", "C", "C", "C", "C", "C", "C", "C", "C", "C", "C", "C", "C", "C", "C", "Ta", "Ta", "Ta", "Ta", "Ta", "Ta", "C", "C", "C", "Ta", "Ta", "C", "Ta", "C", "C", "C", "C", "C", "Ta", "Ta", "Ta", "C", "C", "C", "Ta", "Ta", "Ta", "C", "C", "C", "Ta", "Ta", "Ta"], "cartesian_positions_angstrom": [[-9.209, 0.818, -13.457], [-5.884, 0.816, -13.457], [-2.506, 2.993, -13.441], [-2.515, 0.81, -13.4], [-5.857, 2.993, -13.423], [-9.238, 2.994, -13.411], [-7.546, 2.991, -11.948], [-0.787, 2.984, -11.862], [-4.242, 2.982, -11.871], [-7.549, 0.829, -11.872], [-0.698, 0.809, -11.774], [-4.354, 0.808, -11.755], [-2.515, 2.935, -10.546], [-9.135, 3.041, -10.448], [-5.964, 3.038, -10.447], [-6.068, 0.84, -10.186], [-9.037, 0.842, -10.193], [-1.786, 0.765, -9.901], [-3.25, 0.765, -9.897], [-6.248, 0.741, -8.576], [-8.856, 0.741, -8.579], [-7.554, 2.906, -8.556], [-0.03, 2.903, -8.472], [-5.006, 2.905, -8.47], [-1.316, 0.74, -8.439], [-3.721, 0.739, -8.437], [-2.517, 2.901, -8.385], [-7.552, 1.455, -8.078], [-8.823, 3.638, -8.017], [-6.285, 3.638, -8.017], [-0.028, 1.458, -7.998], [-5.006, 1.461, -7.995], [-1.265, 3.639, -7.943], [-3.769, 3.638, -7.942], [-2.519, 1.471, -7.847], [-7.552, 1.448, -6.476], [-8.808, 3.639, -6.443], [-6.299, 3.64, -6.443], [-0.004, 1.446, -6.434], [-5.032, 1.446, -6.432], [-1.255, 3.637, -6.398], [-3.78, 3.638, -6.398], [-2.518, 1.456, -6.36], [-8.811, 2.177, -5.946], [-6.295, 2.179, -5.944], [-7.554, 4.364, -5.938], [-10.067, 4.36, -5.913], [-5.04, 4.36, -5.91], [-3.783, 2.184, -5.889], [-1.253, 2.183, -5.889], [-2.517, 4.36, -5.875], [-6.298, 2.18, -4.379], [-8.809, 2.179, -4.381], [-7.555, 0.001, -4.38], [-10.067, 4.36, -4.369], [-5.042, 0.001, -4.366], [-3.783, 2.181, -4.359], [-1.254, 2.184, -4.36], [-2.516, 4.36, -4.348], [-3.781, 0.728, -3.848], [-5.038, 2.908, -3.855], [-1.254, 0.731, -3.849], [-2.519, 2.907, -3.846], [-8.811, 0.725, -3.861], [0.003, 2.906, -3.855], [-6.299, 0.727, -3.861], [-7.554, 2.906, -3.866], [-3.777, 0.727, -2.313], [-5.036, 2.907, -2.313], [-1.259, 0.727, -2.313], [-2.518, 2.907, -2.313], [-8.812, 0.727, -2.313], [0.0, 2.907, -2.313], [-6.294, 0.727, -2.313], [-7.553, 2.907, -2.313], [-2.518, 1.454, -1.799], [-3.777, 3.634, -1.799], [0.0, 1.454, -1.799], [-1.259, 3.634, -1.799], [-7.553, 1.454, -1.799], [-8.812, 3.634, -1.799], [-5.036, 1.454, -1.799], [-6.294, 3.634, -1.799], [-2.518, 1.454, -0.257], [-3.777, 3.634, -0.257], [0.0, 1.454, -0.257], [-1.259, 3.634, -0.257], [-7.553, 1.454, -0.257], [-8.812, 3.634, -0.257], [-5.036, 1.454, -0.257], [-6.294, 3.634, -0.257], [-1.259, 2.18, 0.257], [-2.518, 4.361, 0.257], [-8.812, 2.18, 0.257], [0.0, 4.361, 0.257], [-6.294, 2.18, 0.257], [-7.553, 4.361, 0.257], [-3.777, 2.18, 0.257], [-5.036, 4.361, 0.257], [-1.259, 2.18, 1.799], [-2.518, 4.361, 1.799], [-8.812, 2.18, 1.799], [0.0, 4.361, 1.799], [-6.294, 2.18, 1.799], [-7.553, 4.361, 1.799], [-3.777, 2.18, 1.799], [-5.036, 4.361, 1.799], [0.0, 2.907, 2.313], [-1.259, 0.727, 2.313], [-7.553, 2.907, 2.313], [-8.812, 0.727, 2.313], [-5.036, 2.907, 2.313], [-6.294, 0.727, 2.313], [-2.518, 2.907, 2.313], [-3.777, 0.727, 2.313], [0.001, 2.908, 3.852], [-1.258, 0.731, 3.851], [-7.553, 2.906, 3.857], [-8.81, 0.725, 3.854], [-5.038, 2.905, 3.857], [-6.296, 0.724, 3.858], [-2.517, 2.91, 3.852], [-3.778, 0.729, 3.855], [-1.257, 3.639, 4.362], [-2.519, 1.457, 4.366], [0.004, 1.455, 4.365], [-6.295, 3.631, 4.376], [-8.808, 3.633, 4.37], [-3.782, 3.635, 4.364], [-7.552, 1.451, 4.372], [-5.039, 1.451, 4.371], [-1.259, 3.638, 5.896], [-2.522, 1.452, 5.903], [-10.067, 1.455, 5.903], [-8.804, 3.636, 5.912], [-3.786, 3.635, 5.907], [-7.552, 1.452, 5.919], [-5.036, 1.455, 5.918], [-6.292, 3.629, 5.927], [-2.527, -0.003, 6.41], [-10.064, 4.36, 6.409], [-1.26, 2.186, 6.404], [-3.78, 2.183, 6.423], [-8.806, 2.182, 6.424], [-5.041, 4.364, 6.44], [-6.295, 2.173, 6.438], [-7.545, 0.0, 6.441], [-10.064, 4.362, 7.94], [-2.526, 4.362, 7.941], [-1.26, 2.183, 7.932], [-3.778, 2.179, 7.967], [-8.811, 2.179, 7.967], [-6.292, 2.181, 7.995], [-5.039, 0.001, 8.003], [-7.547, 4.36, 8.005], [-1.259, 0.725, 8.413], [-2.522, 2.908, 8.452], [-10.068, 2.907, 8.451], [-3.775, 0.733, 8.492], [-8.812, 0.732, 8.488], [-5.036, 2.901, 8.501], [-7.55, 2.898, 8.5], [-6.293, 0.737, 8.533], [-1.258, 0.711, 9.901], [-2.51, 2.904, 9.997], [-0.009, 2.903, 9.996], [-3.746, 0.723, 10.056], [-8.842, 0.721, 10.051], [-5.024, 2.903, 10.075], [-7.564, 2.904, 10.073], [-6.297, 0.722, 10.135], [-1.259, 3.643, 10.44], [-0.057, 1.442, 10.493], [-2.459, 1.443, 10.494], [-3.746, 3.639, 10.527], [-8.844, 3.637, 10.526], [-6.294, 3.632, 10.613], [-4.992, 1.438, 10.634], [-7.599, 1.441, 10.631], [-0.527, 1.416, 11.954], [-1.99, 1.417, 11.956], [-4.81, 1.339, 12.247], [-7.78, 1.341, 12.242], [-4.714, 3.501, 12.503], [-7.885, 3.504, 12.503], [-1.263, 3.607, 12.601], [-3.084, 1.372, 13.826], [-9.496, 1.373, 13.813], [-6.299, 1.352, 13.927], [-2.987, 3.558, 13.918], [-9.604, 3.56, 13.926], [-6.301, 3.551, 14.003], [-4.605, 3.548, 15.466], [-7.986, 3.549, 15.479], [-1.261, 1.372, 15.454], [-1.262, 3.55, 15.497], [-4.638, 1.364, 15.511], [-7.963, 1.365, 15.512], [-2.933, 3.544, 17.025], [-6.3, 3.546, 17.038], [-9.664, 3.545, 17.017], [-6.306, 1.368, 17.049], [-9.666, 1.368, 17.004], [-2.934, 1.367, 16.998], [-4.62, 1.362, 18.579], [-7.989, 1.362, 18.588], [-1.252, 1.362, 18.571], [-7.996, 3.542, 18.594], [-1.252, 3.543, 18.563], [-4.623, 3.542, 18.579], [-6.309, 3.54, 20.132], [-9.648, 3.54, 20.142], [-2.942, 3.538, 20.12], [-9.645, 1.356, 20.157], [-2.935, 1.356, 20.108], [-6.305, 1.356, 20.159]]}}], "run_times": ["structure search with the learned potential PET-MAD, 6 runs (146 to 286 atoms): 767 to 1,830 s each on 16 vCPUs (AMD EPYC, Intel Xeon).", "r²SCAN relaxation in our DFT code, 2 runs (216 to 286 atoms): 682 to 2,080 s each on 16 vCPUs (AMD EPYC, Intel Xeon).", "r²SCAN single point in our DFT code (286 atoms): 684 s on 16 vCPUs (AMD EPYC).", "r²SCAN single point in our DFT code (216 atoms): 152 s on 16 vCPUs (AMD EPYC)."]}